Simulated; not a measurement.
{"formula": "Cr6CN", "space_group": "P-1", "property": "orbital make-up of the electronic states", "method": {"name": "r²SCAN, with Löwdin's projections of the states", "program": "our DFT code", "known_error": "In our tests on 61 crystals, our DFT code and VASP agreed within 0.05 eV on a centre and 1 point on a share nine times in ten, but another choice of orbitals often changes a share by 10 to 60% of itself, and typically moves a centre by 0.1 eV, or by 0.3 for an early metal's d and 0.7 for a metal's p."}, "notes": ["Our DFT code projects the states on free atoms' orbitals, made orthogonal by Löwdin's method, and our own script averages over energy, so counts and shares are approximate.", "A shell's centre is the mean energy of the middle 80% of its filled states, over all its element's atoms, and its marks are the means around their 10% and 90% points. Its count includes its share of the bonds, so a formally empty shell has one too.", "What a shell has below the lowest energy that is counted, as in the 2s bands of N, O and F, is left out, so its count can be short.", "Energies are from the Fermi level, and states are counted down to −12 eV. A shell may have gaps between its marks, so its centre is a mean and needn't be a level. Weight in a distant band can pull a mark far out, and the centre too.", "Densities of states are of both spins, and are converged to about 5%, except beside narrow peaks and in dips. Those at the Fermi level are averaged over about 0.1 eV, so beside a steep edge they take in its tail.", "The rest of the states lies in shells that aren't named, such as most elements' outer s, or in no orbital, as between the atoms. Most metals' empty p shells aren't projected on, so their neighbours' counts and shares take in part of that weight.", "The remaining notes are on the crystal's structure and ground state.", "A non-collinear magnetic order, of which none was calculated, may be lower.", "r²SCAN can give a metal moments that are too large, or that the real one lacks, and can choose the wrong order.", "r²SCAN puts the magnetic metals Cr, Fe and Co too low in energy beside many of their compounds, so this crystal's energy above the hull may be too high."], "values": {"filled_shells": {"Cr 3d": {"electrons_per_atom": 4.9, "centre_eV": -2.34, "lower_mark_eV": -5.1, "upper_mark_eV": -0.7}, "C 2p": {"electrons_per_atom": 3.4, "centre_eV": -4.71, "lower_mark_eV": -6.2, "upper_mark_eV": -1.8}, "N 2p": {"electrons_per_atom": 4.2, "centre_eV": -6.31, "lower_mark_eV": -7.1, "upper_mark_eV": -3.1}}, "states_at_the_fermi_level_per_eV_per_atom": 0.26, "mean_states_per_eV_per_atom_in_ranges_from_the_fermi_level": {"−1.5 to 0 eV": 0.75, "−0.3 to 0 eV": 0.46, "0 to 0.3 eV": 0.53, "0 to 1.5 eV": 0.81}, "shares_at_the_fermi_level_percent": {"Cr 3d": 88, "C 2p": 2, "N 2p": 1, "the rest": 9}, "states_at_the_fermi_level_per_eV_per_atom_of_its_element": {"Cr 3d": 0.3, "C 2p": 0.046, "N 2p": 0.026}}, "structure": {"cell": {"a": 4.634, "b": 4.842, "c": 5.177, "alpha": 66.2, "beta": 65.65, "gamma": 61.85}, "sites": [["Cr", "2i", 0.0397, 0.7534, 0.7403], ["Cr", "2i", 0.2826, 0.5924, 0.2113], ["Cr", "2i", 0.4011, 0.1034, 0.7175], ["C", "1a", 0, 0, 0], ["N", "1h", 0.5, 0.5, 0.5]], "relaxed_in": "r²SCAN", "starting_structure": "a calculated one from the Alexandria database"}, "ground_state": {"method": "r²SCAN", "program": "our DFT code", "energy_above_hull_meV_per_atom": 151, "magnetic_order": "antiferromagnetic"}, "notes_on_the_results": {"notes": ["Within 1.5 eV of the Fermi level the density of states, per eV and atom and averaged over about 0.1 eV, is highest (1.21) at the lower end of that range. Within 1.5 eV of the Fermi level it is lowest (0.25) at −0.05 eV.", "The remaining notes are on the crystal's structure and ground state.", "The crystal's relaxation began in space group R-3 with 8 atoms in the primitive cell, and didn't keep that symmetry."]}, "run_times": {"this_property": ["Our DFT code, r²SCAN single point with density of states (16 atoms, 280 k-points, 1,680-point k-mesh for the density of states, spin-polarised): 2.6 min on 16 vCPUs (AMD EPYC)."]}}